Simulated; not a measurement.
{"formula": "Cs2LiPO4", "space_group": "Cmc2_1", "property": "electronic permittivity and Born charges", "method": {"name": "HSE06 perturbation theory, with the ions held, on the structure from r²SCAN", "program": "dft", "known_error": "In our tests of HSE06 on 19 crystals without moments, the electronic permittivity was typically 2% from the measured one, and at worst 35% too low."}, "notes": ["The indices and the reflectance, at normal incidence, hold well below the gap and above the vibrations, and the polarisability is by Clausius and Mossotti's relation. A single permittivity is a mean over directions, and the single index and the reflectance follow from the mean electronic permittivity. The principal indices are listed lowest first, and the birefringence is their spread.", "Tensors have x along a and y in the plane of a and b, and a Born tensor is that of the atom at its site's listed position, with a row for each direction of the field. An element's sites are numbered in the structure's order.", "The structure's stability wasn't tested in HSE06.", "The remaining notes are on the crystal's structure and ground state.", "The gap in r²SCAN is typically 20 to 30% too narrow, by our tests."], "structure": {"cell": {"a": 5.831, "b": 12.094, "c": 8.043}, "sites": [["Cs", "4a", 0, 0.0746, 0], ["Cs", "4a", 0, 0.3962, 0.1411], ["Li", "4a", 0, 0.209, 0.4114], ["P", "4a", 0, 0.2957, 0.697], ["O", "4a", 0, 0.1705, 0.6522], ["O", "4a", 0, 0.358, 0.5282], ["O", "8b", 0.2177, 0.3253, 0.7976]], "relaxed_in": "r²SCAN", "starting_structure": "a calculated one from the Open Quantum Materials Database"}, "values": {"electronic_permittivity": 2.59, "refractive_index": 1.61, "principal_refractive_indices": [1.602, 1.607, 1.62], "birefringence": 0.018, "reflectance_below_the_gap": 0.055, "electronic_polarisability_Å3_per_formula_unit": 11.7, "electronic_permittivity_tensor": [[2.63, 0, 0], [0, 2.58, 0], [0, 0, 2.57]], "born_charges_e": [{"site": "Cs1", "mean": 1.37, "tensor": [[1.5, 0, 0], [0, 1.29, -0.07], [0, -0.06, 1.32]]}, {"site": "Cs2", "mean": 1.36, "tensor": [[1.41, 0, 0], [0, 1.3, -0.02], [0, 0, 1.38]]}, {"site": "Li", "mean": 1.07, "tensor": [[1.14, 0, 0], [0, 0.88, 0.05], [0, 0.11, 1.19]]}, {"site": "P", "mean": 3.1, "tensor": [[3.14, 0, 0], [0, 3.08, -0.09], [0, -0.07, 3.09]]}, {"site": "O1", "mean": -1.74, "tensor": [[-1.47, 0, 0], [0, -2.3, -0.21], [0, -0.16, -1.44]]}, {"site": "O2", "mean": -1.73, "tensor": [[-1.46, 0, 0], [0, -1.63, 0.47], [0, 0.36, -2.11]]}, {"site": "O3", "mean": -1.72, "tensor": [[-2.13, -0.17, -0.43], [-0.17, -1.31, -0.09], [-0.43, -0.08, -1.72]]}]}, "ground_state": {"method": "r²SCAN", "program": "dft", "energy_above_hull_meV_per_atom": 0, "magnetic_order": "none"}, "run_times": {"this_property": ["HSE06 single point (16 atoms, 12 k-points): 16 s on 16 vCPUs (Intel Xeon).", "HSE06 DFPT permittivity and Born charges with their ground state (16 atoms, 12 k-points, further k-points of its own for the field's response): 30 s on 16 vCPUs (AMD EPYC).", "Together these used 12 vCPU-minutes."]}}